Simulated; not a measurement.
{"material": "amorphous SiO₂/largely crystalline HfO₂ with an oxide layer of Ti", "family": "dipole layers between amorphous silica and largely crystalline hafnia", "design": {"dopant": "Ti", "codopant": null, "share": 50}, "added_cations_1e14_per_cm2": {"Ti": 7.26}, "method": "Learned potentials made this structure. NEP89 quenched the two films, and PET-MAD relaxed them, and then, with every mass set to 25 u, melted the middle of the stack at 5000 K, held it at 3200 K for 4.5 ps, cooled it to 1400 K in 9 ps and then to 100 K, and relaxed it. r²SCAN at 500 eV (PAW, Γ point, dipole correction) then relaxed it for up to 12 steps, towards 0.12 eV/Å. Atoms tagged 0 stayed where the potentials put them, and those tagged 2 moved as one body. The undoped stacks' and crystalline oxides' values were calculated beforehand in the DFT code, with the same PAW files. A threshold shift is the vacuum step of a blank, which is the same stack with a layer of HfO₂, less this stack's.", "check_against_measurements": "This method missed its check: for six elements, differences between mean shifts were 0.32 V off, where 0.25 was allowed and predicting no change gives 0.44. That supports a large change's direction, and not its size. The other quantities are unchecked. Measured with Ti alone, in other stacks: about +0.25 V for 1 nm of its oxide (Maeng et al., Applied Physics Letters 96, 082905, 2010).", "limits": "There is no silicon channel, gate metal or fixed charge, and the layer was put at the interface by hand. The potentials have no explicit long-range electrostatics. PET-MAD's energies favour large dipoles more than r²SCAN's do, so it probably exaggerates differences between layers. The slab's free faces can set its gap. The melt's height is fixed by an assumed volume for each oxide, which the added thickness mostly repeats.", "note": "This is one small glass. Its step scatters from glass to glass by 0.6 to 1.2 V, depending on the layer, so only the mean of many is a prediction. A state's shares are as the DFT code divides it among the atoms, and another division would give other shares.", "zero_of_the_shifts": "The blank only adds HfO₂ to HfO₂, which should shift nothing, yet its vacuum step lies 0.26 ± 0.05 V from that of the stack with no layer, for an unknown cause. So the zero of these shifts is unsure by about that much, and those from the blank were mostly more negative than the measured ones. This layer's mean shift is negative from the blank and positive from the stack with no layer, so the calculation doesn't show which way it moves a threshold.", "threshold_shift_of_all_cells_V": {"mean": -0.029, "standard_error": 0.062, "cells": 127, "mean_from_the_stack_with_no_layer": 0.234}, "r2SCAN": {"vacuum_step_hafnia_less_silica_eV": -0.82, "slab_gap_eV": 3.249, "highest_filled_state_shares": {"O": 0.94, "Si": 0.0, "Hf": 0.05, "Ti": 0.01}, "lowest_empty_state_shares": {"O": 0.22, "Si": 0.0, "Hf": 0.04, "Ti": 0.73}, "threshold_shift_V": -0.282, "largest_force_left_eV_per_angstrom": 0.053, "dopants": {"Ti": {"effective_coordination_number": 4.36, "oxygen_bond_angstrom": 1.877, "share_of_its_oxygens_on_Si": 0.38, "share_of_its_oxygens_on_Hf": 0.59}}, "Si_O_Si_bridges": 39, "oxygens_on_one_Si": 17, "O_O_bonds": 0}, "structure_from_the_learned_potentials": {"cell_angstrom": [10.5, 10.5, 29.0], "elements": "O Si O Si O O Si Si O Si O Si O O O O Si O O O O Si Si O O O Si O O O O O Si O O O O Si O O O O Si O O Si Si Si O O O Si O O Si O O O O O O Si Si O O O O O Si Si Si Si O O O O O Hf O Hf O Hf O O O O Hf O O O Hf O O O Hf Hf O O O O O Hf O O O Hf O O O O O Hf Hf Hf Hf Hf Hf O O Hf O O O O Hf Hf O Hf O O Hf O Hf O O O O Hf Hf Hf O O O O Ti O O Ti O O Ti O O O Ti O O O Ti O Ti O Ti O O Ti O O", "tags": "110001111000001110101000011001101010100010010100000011001001111111111100121211121111221212211211111221221222122112122122212212122222111122121211111111111111111111111111", "positions_angstrom": [[4.654, 2.434, 11.862], [8.786, 5.362, 11.027], [5.775, 4.204, 5.669], [0.482, 7.724, 6.312], [7.397, 4.171, 7.679], [2.961, 3.74, 10.101], [7.552, 1.147, 10.58], [3.034, 6.208, 13.115], [3.876, 4.996, 12.355], [7.151, 4.893, 6.232], [1.87, 5.605, 8.548], [2.647, 4.184, 8.558], [4.549, 8.046, 6.57], [10.038, 4.964, 7.544], [7.061, 2.455, 9.765], [5.425, 7.442, 10.98], [6.405, 6.685, 9.947], [0.224, 9.252, 5.768], [7.684, 7.688, 9.783], [6.677, 8.81, 7.683], [7.219, 1.208, 12.114], [1.114, 0.074, 6.22], [10.056, 5.0, 5.912], [2.691, 8.866, 8.473], [0.391, 0.531, 7.589], [1.392, 2.191, 15.022], [1.203, 0.899, 16.017], [0.072, 7.45, 7.888], [1.223, 1.496, 5.439], [9.988, 5.652, 9.943], [3.596, 1.093, 14.042], [8.544, 4.627, 5.408], [2.141, 9.044, 10.0], [0.797, 4.043, 5.432], [0.426, 6.175, 18.257], [3.434, 2.932, 5.723], [6.938, 10.296, 9.912], [5.918, 7.465, 7.201], [4.088, 4.281, 7.822], [10.306, 6.548, 5.43], [2.213, 2.959, 12.523], [8.363, 1.619, 7.774], [0.286, 5.98, 8.568], [0.002, 0.861, 12.595], [2.669, 10.062, 6.274], [4.514, 8.55, 11.771], [9.507, 0.617, 8.396], [7.537, 9.067, 9.029], [5.611, 6.534, 8.493], [2.092, 7.518, 6.26], [8.942, 9.605, 8.501], [4.738, 3.371, 6.626], [9.674, 9.228, 11.66], [9.332, 1.009, 10.12], [7.131, 2.637, 8.163], [1.788, 3.089, 7.686], [7.226, 5.382, 10.451], [5.706, 2.26, 7.396], [6.842, 6.506, 6.264], [9.049, 6.514, 12.148], [3.52, 9.345, 10.784], [10.409, 0.092, 11.208], [2.81, 6.436, 16.207], [3.549, 6.066, 14.726], [3.69, 3.422, 14.735], [1.313, 7.828, 10.63], [1.488, 6.111, 12.755], [1.169, 10.388, 10.2], [3.473, 3.539, 11.638], [2.622, 2.432, 13.987], [1.808, 2.898, 6.048], [3.081, 8.616, 6.908], [9.974, 4.083, 17.218], [2.088, 9.014, 23.588], [6.117, 1.138, 14.589], [5.588, 9.012, 23.584], [4.438, 8.09, 18.698], [0.185, 7.634, 19.498], [6.809, 8.598, 16.647], [3.839, 2.615, 23.15], [9.457, 2.588, 19.394], [3.577, 1.802, 19.438], [3.636, 5.652, 17.43], [0.13, 1.359, 17.201], [3.841, 4.084, 21.759], [7.34, 4.083, 21.768], [5.714, 3.999, 18.077], [2.097, 6.571, 23.532], [2.13, 7.82, 19.648], [0.338, 4.087, 21.772], [7.337, 2.61, 23.155], [7.376, 8.024, 19.18], [6.193, 0.022, 19.939], [9.087, 6.57, 23.54], [3.608, 6.373, 19.394], [0.26, 0.932, 19.317], [2.596, 0.537, 16.762], [4.028, 2.727, 17.667], [2.07, 5.14, 19.968], [2.092, 3.763, 23.58], [7.342, 1.358, 21.568], [4.49, 1.726, 15.931], [3.846, 6.612, 21.574], [0.33, 1.361, 21.574], [7.755, 0.543, 17.567], [5.591, 5.202, 22.056], [0.336, 9.333, 21.774], [7.341, 6.611, 21.577], [8.761, 3.168, 14.866], [3.837, 9.332, 21.767], [9.086, 3.762, 23.588], [8.865, 2.306, 16.653], [0.256, 4.21, 19.144], [3.839, 7.864, 23.161], [2.637, 9.294, 18.18], [0.338, 7.866, 23.168], [9.088, 5.203, 22.064], [1.612, 2.633, 19.232], [5.589, 1.319, 23.52], [7.338, 7.863, 23.164], [3.837, 1.358, 21.568], [9.038, 0.129, 19.996], [7.34, 9.33, 21.77], [5.59, 6.568, 23.534], [9.728, 9.927, 13.885], [0.336, 2.615, 23.158], [6.206, 6.261, 15.25], [5.589, 10.446, 22.051], [0.34, 6.613, 21.582], [9.086, 9.014, 23.592], [2.086, 10.45, 22.057], [5.586, 3.76, 23.581], [5.916, 9.375, 18.358], [2.704, 7.983, 16.647], [5.753, 3.561, 16.044], [3.65, 7.664, 12.793], [2.086, 1.323, 23.525], [9.086, 10.45, 22.058], [7.474, 1.538, 19.466], [2.091, 5.203, 22.058], [5.465, 5.462, 19.839], [9.084, 1.32, 23.531], [4.118, 0.063, 18.71], [5.569, 2.632, 19.647], [7.713, 7.349, 15.603], [2.072, 0.222, 19.95], [7.406, 2.967, 17.925], [7.161, 10.302, 15.77], [0.167, 8.163, 13.733], [8.703, 0.699, 15.261], [7.352, 6.315, 19.456], [5.448, 0.118, 16.668], [1.327, 5.876, 15.838], [6.558, 4.324, 13.507], [5.438, 1.029, 12.896], [7.004, 5.593, 17.865], [0.654, 10.16, 15.209], [5.311, 9.749, 12.519], [0.196, 7.396, 12.172], [0.5, 9.352, 18.499], [10.124, 5.813, 16.404], [7.954, 8.896, 14.514], [5.319, 4.78, 14.725], [9.113, 5.534, 19.935], [8.909, 5.791, 14.88], [8.372, 4.397, 13.686], [8.938, 4.022, 11.927], [9.135, 7.31, 16.799]]}, "structure_after_r2SCAN": {"cell_angstrom": [10.5, 10.5, 29.0], "elements": "O Si O Si O O Si Si O Si O Si O O O O Si O O O O Si Si O O O Si O O O O O Si O O O O Si O O O O Si O O Si Si Si O O O Si O O Si O O O O O O Si Si O O O O O Si Si Si Si O O O O O Hf O Hf O Hf O O O O Hf O O O Hf O O O Hf Hf O O O O O Hf O O O Hf O O O O O Hf Hf Hf Hf Hf Hf O O Hf O O O O Hf Hf O Hf O O Hf O Hf O O O O Hf Hf Hf O O O O Ti O O Ti O O Ti O O O Ti O O O Ti O Ti O Ti O O Ti O O", "tags": "110001111000001110101000011001101010100010010100000011001001111111111100121211121111221212211211111221221222122112122122212212122222111122121211111111111111111111111111", "positions_angstrom": [[4.663, 2.341, 11.768], [8.772, 5.294, 10.989], [5.775, 4.204, 5.669], [0.482, 7.724, 6.312], [7.397, 4.171, 7.679], [2.952, 3.695, 10.073], [7.561, 1.144, 10.563], [3.045, 6.102, 13.04], [3.912, 4.902, 12.292], [7.151, 4.893, 6.232], [1.87, 5.605, 8.548], [2.647, 4.184, 8.558], [4.549, 8.046, 6.57], [10.038, 4.964, 7.544], [7.072, 2.46, 9.764], [5.42, 7.383, 10.977], [6.411, 6.668, 9.937], [0.224, 9.252, 5.768], [7.675, 7.689, 9.786], [6.677, 8.81, 7.683], [7.243, 1.159, 12.098], [1.114, 0.074, 6.22], [10.056, 5.0, 5.912], [2.691, 8.866, 8.473], [0.391, 0.531, 7.589], [1.396, 2.051, 14.93], [1.227, 0.755, 15.917], [0.072, 7.45, 7.888], [1.223, 1.496, 5.439], [9.992, 5.661, 9.945], [3.604, 0.981, 13.941], [8.544, 4.627, 5.408], [2.15, 9.012, 9.995], [0.797, 4.043, 5.432], [0.521, 6.016, 18.114], [3.434, 2.932, 5.723], [6.928, 10.309, 9.881], [5.918, 7.465, 7.201], [4.088, 4.281, 7.822], [10.306, 6.548, 5.43], [2.22, 2.873, 12.454], [8.363, 1.619, 7.774], [0.286, 5.98, 8.568], [0.009, 0.772, 12.571], [2.669, 10.062, 6.274], [4.509, 8.484, 11.763], [9.507, 0.617, 8.396], [7.537, 9.067, 9.029], [5.611, 6.534, 8.493], [2.092, 7.518, 6.26], [8.942, 9.605, 8.501], [4.738, 3.371, 6.626], [9.664, 9.149, 11.6], [9.332, 0.986, 10.114], [7.131, 2.637, 8.163], [1.788, 3.089, 7.686], [7.227, 5.352, 10.401], [5.706, 2.26, 7.396], [6.842, 6.506, 6.264], [9.019, 6.394, 12.157], [3.523, 9.31, 10.793], [10.399, 0.023, 11.178], [2.823, 6.292, 16.103], [3.578, 5.946, 14.632], [3.697, 3.298, 14.656], [1.33, 7.772, 10.582], [1.507, 5.976, 12.647], [1.167, 10.342, 10.186], [3.487, 3.452, 11.587], [2.626, 2.32, 13.908], [1.808, 2.898, 6.048], [3.081, 8.616, 6.908], [10.027, 3.93, 17.089], [2.144, 8.888, 23.451], [6.13, 1.073, 14.505], [5.644, 8.886, 23.447], [4.464, 7.957, 18.535], [0.246, 7.454, 19.376], [6.861, 8.469, 16.548], [3.895, 2.489, 23.013], [9.503, 2.456, 19.262], [3.626, 1.663, 19.313], [3.658, 5.516, 17.309], [0.138, 1.201, 17.083], [3.897, 3.958, 21.622], [7.396, 3.957, 21.631], [5.771, 3.869, 17.964], [2.153, 6.445, 23.396], [2.184, 7.678, 19.536], [0.394, 3.961, 21.634], [7.393, 2.484, 23.018], [7.379, 7.905, 19.068], [6.23, -0.102, 19.812], [9.143, 6.444, 23.402], [3.665, 6.248, 19.266], [0.3, 0.782, 19.194], [2.624, 0.417, 16.661], [4.09, 2.592, 17.555], [2.132, 5.006, 19.835], [2.148, 3.637, 23.443], [7.398, 1.232, 21.432], [4.51, 1.586, 15.833], [3.902, 6.487, 21.437], [0.386, 1.235, 21.436], [7.742, 0.42, 17.441], [5.647, 5.076, 21.919], [0.392, 9.207, 21.637], [7.397, 6.485, 21.44], [8.773, 3.046, 14.751], [3.893, 9.206, 21.63], [9.142, 3.636, 23.451], [8.896, 2.177, 16.531], [0.327, 4.061, 19.009], [3.895, 7.738, 23.024], [2.669, 9.154, 18.07], [0.394, 7.74, 23.031], [9.144, 5.077, 21.927], [1.662, 2.49, 19.078], [5.645, 1.193, 23.383], [7.394, 7.737, 23.027], [3.893, 1.232, 21.431], [9.078, -0.0, 19.859], [7.396, 9.204, 21.633], [5.646, 6.442, 23.397], [9.755, 9.791, 13.819], [0.392, 2.489, 23.021], [6.232, 6.143, 15.143], [5.645, 10.32, 21.914], [0.396, 6.487, 21.445], [9.142, 8.888, 23.455], [2.142, 10.324, 21.92], [5.642, 3.635, 23.444], [5.94, 9.254, 18.238], [2.695, 7.836, 16.533], [5.785, 3.453, 15.928], [3.623, 7.578, 12.745], [2.142, 1.197, 23.388], [9.142, 10.324, 21.921], [7.517, 1.416, 19.347], [2.147, 5.077, 21.921], [5.52, 5.325, 19.702], [9.14, 1.194, 23.394], [4.16, -0.066, 18.575], [5.615, 2.508, 19.533], [7.756, 7.201, 15.522], [2.122, 0.081, 19.816], [7.455, 2.849, 17.799], [7.174, 10.156, 15.667], [0.209, 8.019, 13.643], [8.715, 0.565, 15.145], [7.403, 6.198, 19.321], [5.449, -0.065, 16.51], [1.36, 5.707, 15.69], [6.574, 4.198, 13.395], [5.446, 0.95, 12.829], [7.055, 5.477, 17.731], [0.69, 10.004, 15.122], [5.346, 9.649, 12.514], [0.203, 7.263, 12.093], [0.536, 9.192, 18.394], [10.167, 5.663, 16.297], [8.003, 8.743, 14.429], [5.344, 4.664, 14.628], [9.19, 5.449, 19.794], [8.929, 5.652, 14.808], [8.385, 4.284, 13.585], [8.937, 3.908, 11.808], [9.175, 7.156, 16.726]]}, "run_times": ["melt and quench of 2 cells with the learned potential PET-MAD, 64 runs (168 atoms): 2,288 to 5,323 s each on 4 vCPUs (AMD EPYC, Intel Xeon).", "r²SCAN relaxation, 128 runs (168 atoms): 71 to 881 s each on 16 vCPUs (AMD EPYC, Intel Xeon).", "HSE06 single point, 4 runs (168 atoms): 429 to 846 s each on 16 vCPUs (AMD EPYC, Intel Xeon)."]}